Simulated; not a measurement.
{"formula": "LaGa", "space_group": "Pm-3m", "property": "relaxed structure and formation energy", "method": {"name": "r²SCAN", "program": "dft", "known_error": "On alloys and other crystals with few anions or none in our tests, it missed measured formation enthalpies by 0.05 eV per atom and volumes by 1.5% on average. Its competing phases and elements may have used any of our builds. Put on one zero, their energies agreed within 0.13 meV per atom in nine of ten, but about one magnetic run in fifty ended in another state."}, "notes": ["A learned potential took the relaxation's first steps, and DFT finished it. No distortion of lower symmetry was looked for, except any that an order of spins or orbitals brings, so the crystal may be unstable against one.", "The hull is built from a list of measured and predicted phases of these elements, in the same method. Most of those were relaxed by a learned potential and then loosely by DFT, which in a few left the potential's cell as it was.", "The states at the Fermi level are averaged over about 0.1 eV.", "The formation energy is relative to double hcp La and α-Ga."], "values": {"formation_energy_eV_per_atom": -0.623, "energy_above_hull_meV_per_atom": 67, "cohesive_energy_eV_per_atom": 4.01, "band_gap_eV": 0.0, "states_at_fermi_level_per_eV_per_atom": 0.41, "unenhanced_sommerfeld_coefficient_mJ_per_K2_per_mol_of_atoms": 0.97, "density_g_per_cm3": 6.45, "volume_Å3_per_atom": 26.85, "magnetic_order": "none", "dimensions_of_bonding": 3, "is_polar": false, "nearest_neighbours_Å": {"La–Ga": 3.27}, "neighbours": {"La": "8 Ga at 3.27 Å and 6 La at 3.77 Å", "Ga": "8 La at 3.27 Å [cube]"}, "shortest_distances_of_other_pairs_Å": {"Ga–Ga": 3.77}, "lowest_mixture_of_other_formulas": [{"formula": "La3Ga4", "space_group": "Immm", "share_of_atoms": 0.583, "formation_energy_eV_per_atom": -0.745, "structure_is_from": "Alexandria"}, {"formula": "La3Ga2", "space_group": "C2/c", "share_of_atoms": 0.417, "formation_energy_eV_per_atom": -0.583, "structure_is_by_analogy": true}], "energy_above_that_mixture_meV_per_atom": 54}, "structure": {"cell": {"a": 3.773}, "sites": [["La", "1a", 0, 0, 0], ["Ga", "1b", 0.5, 0.5, 0.5]], "relaxed_in": "r²SCAN", "before_relaxation": {"source": "a calculated one from the Alexandria database", "space_group": "Pm-3m", "cell": {"a": 3.772}, "sites": [["La", "1a", 0, 0, 0], ["Ga", "1b", 0.5, 0.5, 0.5]]}}, "notes_on_the_results": {"notes": ["The crystal lies 67 meV per atom above another structure of this formula, one from the Materials Project in space group Cmcm. That structure has a formation energy of −0.690 eV per atom and 28.0 Å³ per atom, and is listed with 4 atoms in its primitive cell. On its own mesh of k-points, that structure's gap is zero in r²SCAN.", "The relaxed crystal is itself among the listed phases, one built by analogy with a form of LaIn.", "No lower state came from starting with parallel or opposed spins."]}, "run_times": {"relaxation_and_ground_state": ["The learned potential PET-MAD, first guess at the structure, which DFT may not use (2 atoms): 22 s on 4 vCPUs (AMD EPYC).", "r²SCAN single point, 9 runs: from 4 s (2 atoms, 1,024 k-points, light settings) to 9 s (4 atoms, 512 k-points, spin-polarised, light settings) on 4 vCPUs (AMD EPYC), summing to 56 s.", "r²SCAN relaxation, 2 runs (2 atoms, 4 steps): 8 s (13×13×13 k-mesh) and 10 s (4,000 k-points) on 4 vCPUs (AMD EPYC).", "r²SCAN single point with band energies (2 atoms, 864 k-points, bands at 140 k-points): 6 s on 4 vCPUs (AMD EPYC).", "Together these used 6.8 vCPU-minutes."]}}